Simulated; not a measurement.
{"formula": "Sc5MnIr6", "space_group": "Immm", "property": "magnetic moments under pressure", "method": {"name": "r²SCAN, from cells of slightly less and more volume with the shape and atoms relaxed, at 0 K", "program": "dft", "known_error": "In our tests of r²SCAN on three strongly magnetic metals, the net moment's fall with pressure was within 12% of the measured one in two of them, but three times too small in YFe₂, and in 29 crystals whose d ln m/d ln V was 1 or more, another meta-GGA found no magnetic order in half, and typically differed by a factor of two in the rest."}, "notes": ["The values leave out spin–orbit coupling.", "The remaining notes are on the crystal's structure and ground state.", "r²SCAN can give a metal moments that are too large, or that the real one lacks, and can choose the wrong order."], "values": {"log_moment_slope_with_log_volume": 0.5, "hydrostatic_bulk_modulus_GPa": 183}, "structure": {"cell": {"a": 4.5, "b": 6.387, "c": 13.487}, "sites": [["Sc", "2a", 0, 0, 0], ["Sc", "4i", 0, 0, 0.3376], ["Sc", "4j", 0.5, 0, 0.1674], ["Mn", "2d", 0.5, 0, 0.5], ["Ir", "4h", 0, 0.2496, 0.5], ["Ir", "8l", 0, 0.251, 0.1661]], "relaxed_in": "r²SCAN", "starting_structure": "a calculated one from the Alexandria database"}, "ground_state": {"method": "r²SCAN", "program": "dft", "energy_above_hull_meV_per_atom": 20, "magnetic_order": "ferromagnetic"}, "notes_on_the_results": {"notes": ["With 2% less and more volume (steps of 0.02 in ln V), and the shape and atoms relaxed, in the same magnetic order, the pressure changes by +3.82 and −3.49 GPa, which is a bulk modulus of 183 GPa. Each 1% of volume changes a by 0.33%, b by 0.34% and c by 0.33%.", "The integral of the spin density's size, which is 0.48 μB per atom, changes by −0.99% when squeezed and by +1.00% when stretched, so d ln m/d ln V is 0.50. The net moment changes by −0.003 and +0.004 μB per formula unit."]}, "run_times": {"this_property": ["r²SCAN relaxation in a fixed cell, 6 runs (12 atoms, 480 k-points, spin-polarised): from 25 s (2 steps) to 70 s (3 steps) on 16 vCPUs, summing to 4.7 min."]}}